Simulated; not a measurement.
{"material": "amorphous Ge₂₅As₇Te₆₈", "family": "selector and phase-change alloys", "design": {"base": "Te", "second": "As", "second_percent": 7, "third": "Ge", "third_percent": 25, "fourth": null, "fourth_percent": 0}, "nominal_atomic_percent": {"As": 7.0, "Ge": 25.0, "Te": 68.0}, "method": "One cell of this glass, which learned potentials quenched from the melt and DFT then relaxed. One cell's values scatter about the glass's. The melts were cooled under a load, which was chosen to bring six trial glasses near their measured densities. So fast a quench leaves more disorder than a real glass has, and the composition may really crystallise or unmix. VASP then calculated the cells in r²SCAN+rVV10 at one k-point, without spin. A cell counts as relaxed if no force is over 0.15 eV/Å. A learned potential proposes how the ions follow a strain or a field, and directions in which it slides are pinned. That can leave one cell's modulus a fifth too high. The moduli are Voigt's averages, an upper bound. Neighbours are counted within 0.4 Å of the sum of their covalent radii but not across four-membered rings, and their means are over the atoms. The mean bond length averages each kind of bond's median. The formation energy is from the elements' crystals and molecules, whose runs had their own cutoff and k-meshes, with no correction. The electrons' responses are plain r²SCAN's. The spectrum is of independent electrons on a finer mesh, with the empty bands raised by HSE06's shift. Tauc's line is fitted where α is 100,000 to 400,000 per cm. The index is at 1550 nm, from that spectrum alone. The index leaves out the defects' absorption, below the Tauc gap or under 0.25 eV in r²SCAN. A nearly gapless cell's index can be a fifth from the others'.", "check_against_measurements": {"summary": "Against measurements on chalcogenide films and glasses, this method's mean error, and its root-mean-square error in a change, were: density 3% low and 4% (32 cases, and 1 with no value); Young's modulus 14% low and 20% (32 cases); index 7% high and 11% (18 cases); dielectric constant κ 4% high and 24% (8 cases, and 2 with no value); Tauc gap 22% low and 29% (27 cases). Over amorphous materials of all sorts, they were 1% high and 2% for 50 bond lengths, and 1% high and 13% for 53 coordination numbers. Between like materials the Tauc gap did no better than predicting no change. There were too few cases to judge dielectric constant κ. No formation energy or thermal conductivity was compared.", "properties": {"density": {"bar": "met", "least_change_taken_as_resolved": "10%"}, "Young's modulus": {"bar": "missed, with an error in a change of 20%, against a bar of 13% and 44% for predicting no change", "least_change_taken_as_resolved": "22%"}, "refractive index": {"bar": "missed, with an error in a change of 11%, against a bar of 3.5% and 22% for predicting no change", "least_change_taken_as_resolved": "13%"}, "mean bond length": {"bar": "missed, with an error in a change of 2.7% among films, against a bar of 2% and 22% for predicting no change", "least_change_taken_as_resolved": "4%"}, "mean coordination number": {"bar": "missed, with an error in a change of 13% (15% among films), against a bar of 10% and 69% for predicting no change", "least_change_taken_as_resolved": "17%"}}, "failed": {"Tauc gap, between like materials": "an error in a change of 29%, against a bar of 9% and 24% for predicting no change"}}, "atoms_in_the_cell": {"As": 8, "Ge": 25, "Te": 69}, "density_g_per_cm3": 5.234, "youngs_modulus_gpa": 18.81, "mean_coordination": 2.588, "mean_bond_length_angstrom": 2.651, "formation_energy_ev_per_atom": 0.07, "static_dielectric_constant": 22.049, "refractive_index": 4.245, "tauc_gap_ev": 0.539, "bulk_modulus_gpa": 15.59, "shear_modulus_gpa": 7.241, "electronic_dielectric_constant": 14.227, "hse06_gap_between_levels_at_gamma_ev": 0.851, "failures": [], "structure_from_the_learned_potential": {"cubic_cell_side_angstrom": 15.151, "positions_angstrom": {"As": [[5.311, 14.332, 11.945], [3.963, 0.748, 13.331], [13.614, 0.27, 14.956], [14.767, 12.578, 7.33], [2.657, 12.542, 2.887], [8.732, 14.891, 9.775], [12.097, 0.732, 7.639], [11.677, 4.232, 12.811]], "Ge": [[6.82, 10.817, 14.294], [8.679, 8.337, 6.312], [1.19, 8.956, 2.255], [4.28, 6.621, 1.238], [11.86, 2.438, 9.414], [12.142, 1.683, 3.284], [1.814, 0.526, 12.035], [6.509, 14.543, 7.035], [0.538, 2.776, 8.609], [10.978, 7.807, 12.436], [2.855, 9.573, 9.267], [3.81, 4.73, 4.281], [13.017, 9.446, 0.125], [5.599, 6.747, 7.073], [7.663, 6.503, 3.782], [13.751, 4.7, 4.512], [7.256, 14.452, 13.51], [15.133, 14.842, 1.665], [3.972, 6.305, 10.781], [6.569, 3.303, 2.713], [9.492, 14.273, 4.737], [13.87, 11.593, 3.581], [2.018, 12.596, 6.675], [0.004, 12.706, 9.784], [12.512, 3.184, 1.328]], "Te": [[9.918, 0.583, 2.551], [11.222, 7.588, 15.016], [11.932, 6.825, 7.592], [13.564, 4.28, 8.673], [15.081, 9.495, 13.701], [0.4, 12.224, 1.44], [11.024, 9.397, 6.967], [1.6, 7.035, 4.107], [1.383, 7.013, 13.326], [1.54, 6.276, 9.743], [13.617, 8.997, 2.669], [6.648, 9.236, 7.576], [4.268, 10.702, 1.835], [4.473, 8.858, 11.144], [9.5, 3.619, 9.307], [10.327, 2.705, 0.06], [2.208, 10.786, 4.757], [7.351, 8.886, 0.75], [3.536, 14.16, 0.09], [8.572, 0.876, 6.465], [4.269, 4.002, 1.551], [12.042, 10.053, 11.534], [8.578, 4.799, 2.028], [11.42, 12.807, 5.598], [1.518, 6.534, 0.963], [5.06, 7.215, 3.797], [2.621, 7.611, 7.557], [7.12, 1.747, 14.474], [2.322, 13.717, 10.414], [14.596, 9.96, 7.561], [10.117, 10.41, 9.631], [8.216, 5.728, 6.272], [0.63, 2.954, 4.683], [12.502, 1.919, 11.848], [13.104, 13.671, 11.124], [5.706, 5.16, 9.26], [8.375, 7.634, 11.879], [7.454, 12.818, 8.747], [14.237, 6.906, 5.836], [2.749, 15.016, 5.991], [12.528, 6.153, 11.183], [14.023, 15.126, 3.984], [9.06, 8.697, 3.756], [2.282, 0.902, 1.744], [9.387, 13.929, 12.137], [4.557, 0.667, 8.18], [7.871, 12.304, 4.245], [1.644, 2.917, 10.988], [4.167, 11.02, 14.22], [5.893, 3.199, 5.183], [9.148, 4.132, 11.998], [11.433, 13.597, 8.797], [5.867, 7.059, 14.322], [0.111, 14.147, 13.368], [3.928, 11.687, 8.241], [14.719, 0.46, 7.867], [2.097, 3.954, 6.748], [11.667, 3.306, 5.263], [0.352, 9.955, 10.237], [3.787, 4.998, 13.003], [7.665, 12.921, 0.412], [6.423, 1.169, 10.626], [11.499, 12.153, 2.523], [5.488, 13.62, 4.817], [7.918, 10.399, 11.892], [14.534, 2.715, 14.941], [12.085, 11.824, 14.87], [6.445, 0.839, 1.864], [13.064, 5.57, 2.141]]}}, "structure_relaxed_by_dft": {"cubic_cell_side_angstrom": 15.268, "positions_angstrom": {"As": [[5.311, 14.619, 12.103], [3.969, 0.946, 13.499], [13.845, 0.164, 15.14], [14.8, 12.728, 7.515], [2.715, 12.605, 3.032], [8.609, 15.131, 9.927], [12.124, 0.71, 7.77], [11.718, 4.429, 12.839]], "Ge": [[6.743, 10.939, 14.477], [8.639, 8.493, 6.178], [1.174, 9.033, 2.291], [4.373, 6.597, 1.232], [11.937, 2.477, 9.527], [12.355, 1.585, 3.238], [1.84, 0.567, 12.167], [6.543, 14.537, 7.136], [0.363, 2.741, 8.648], [10.954, 8.02, 12.509], [2.74, 9.731, 9.563], [3.835, 4.838, 4.328], [13.344, 9.581, 0.069], [5.6, 6.872, 7.134], [7.718, 6.512, 3.714], [13.953, 4.652, 4.428], [7.249, 14.683, 13.681], [0.106, 14.814, 1.716], [4.123, 6.37, 10.918], [6.66, 3.283, 2.844], [9.752, 14.256, 4.795], [13.472, 12.109, 3.615], [1.94, 12.704, 6.822], [15.261, 12.846, 9.958], [12.701, 3.097, 1.27]], "Te": [[10.052, 0.568, 2.631], [11.413, 7.854, 15.058], [11.578, 6.443, 7.006], [13.583, 4.334, 8.657], [0.281, 9.581, 13.923], [0.668, 12.282, 1.395], [11.146, 9.151, 6.905], [1.612, 7.172, 4.283], [1.546, 7.026, 13.543], [1.848, 6.085, 9.592], [13.752, 9.103, 2.615], [6.491, 9.493, 7.171], [4.367, 10.767, 2.042], [4.334, 8.974, 11.438], [9.494, 3.496, 9.453], [10.423, 2.611, 0.131], [1.912, 10.909, 4.906], [7.43, 8.997, 0.776], [3.581, 14.408, 0.075], [8.671, 0.696, 6.533], [4.363, 3.973, 1.648], [11.872, 10.267, 11.474], [8.692, 4.715, 2.032], [11.582, 12.504, 5.62], [1.633, 6.536, 1.045], [5.082, 7.336, 3.727], [2.76, 7.896, 7.712], [7.102, 1.816, 14.762], [2.348, 13.795, 10.585], [14.732, 10.058, 7.614], [10.111, 10.272, 9.411], [8.229, 5.868, 6.276], [0.805, 3.046, 4.468], [12.754, 2.166, 11.969], [13.328, 14.013, 11.263], [6.153, 5.682, 9.489], [8.352, 7.87, 12.064], [7.37, 12.943, 9.043], [14.313, 6.869, 5.744], [2.813, 15.046, 5.984], [12.312, 6.337, 11.075], [14.116, 14.995, 4.0], [9.243, 8.661, 3.637], [2.353, 0.868, 1.886], [9.386, 14.274, 12.284], [4.513, 0.613, 8.133], [8.056, 12.311, 4.43], [1.758, 2.872, 10.893], [4.084, 10.961, 14.565], [5.98, 3.351, 5.319], [9.211, 3.957, 12.174], [11.503, 13.794, 9.099], [6.024, 7.109, 14.484], [0.221, 14.205, 13.487], [3.873, 11.747, 8.385], [14.757, 0.512, 7.615], [1.92, 3.909, 6.825], [11.921, 3.208, 5.241], [0.127, 10.007, 10.34], [3.918, 4.933, 13.055], [7.621, 13.068, 0.43], [6.426, 1.301, 10.73], [11.3, 12.1, 2.102], [5.616, 13.575, 4.885], [8.02, 10.646, 12.199], [14.755, 2.606, 15.026], [12.51, 12.037, 14.88], [6.517, 0.809, 2.03], [13.289, 5.499, 2.055]]}}, "run_times": ["melt and quench on a learned NEP in LAMMPS, and an anneal on PET-MAD-S 1.6, 6 runs (98 to 102 atoms): 594 to 628 s each on 4 vCPUs (Intel Xeon).", "r²SCAN+rVV10 relaxation in VASP, 6 runs (98 to 102 atoms): 502 to 1,237 s each on 16 vCPUs (AMD EPYC).", "r²SCAN response to a field in VASP, 4 runs (98 to 102 atoms): 1,843 to 3,996 s each on 16 vCPUs (AMD EPYC).", "r²SCAN+rVV10 force constants in VASP, 4 runs (98 to 102 atoms): 460 to 836 s each on 16 vCPUs (AMD EPYC, Intel Xeon).", "r²SCAN+rVV10 elastic constants in VASP, 6 runs (98 to 102 atoms): 664 to 1,379 s each on 16 vCPUs (AMD EPYC, Intel Xeon).", "HSE06 levels in VASP, 4 runs (98 to 102 atoms): 132 to 200 s each on 16 vCPUs (AMD EPYC).", "r²SCAN optical spectrum in VASP, 4 runs (98 to 102 atoms): 407 to 744 s each on 16 vCPUs (AMD EPYC, Intel Xeon)."]}